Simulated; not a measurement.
{"formula": "Y6Rh5Ir", "space_group": "Cmmm", "property": "Mössbauer parameters", "of": {"nucleus": "193Ir"}, "method": {"name": "r²SCAN", "program": "dft", "known_error": "In our tests its isomer shifts missed 7 measured ones by 0.12 mm/s on average, of a range of 2.5, but none was in an alloy."}, "notes": ["The parameters are for atoms at rest. They are calculated with harder PAW data than usual. Velocities are for the γ ray of 73 keV.", "The isomer shift is against Ir metal, from the density at the nucleus by a straight line that is fitted to the measured shifts of 7 sites. So few sites make the known error itself unsure, and five of them are complex ions, which we calculated in salts of our own choice. We have compared this nucleus's splitting with measurement in only one oxide, where they agreed.", "Spin–orbit coupling is left out, which can move the gradients at and beside Ir. In our tests it moved some heavy elements' by next to nothing, and Bi's in Bi₂Se₃ by over half."], "caution": "Some of these results are doubtful; see the notes after them.", "structure": {"cell": {"a": 4.831, "b": 14.516, "c": 6.821}, "sites": [["Y", "4k", 0, 0, 0.2511], ["Y", "8n", 0, 0.3339, 0.2504], ["Rh", "2b", 0.5, 0, 0], ["Rh", "4i", 0, 0.1666, 0], ["Rh", "4j", 0, 0.168, 0.5], ["Ir", "2c", 0.5, 0, 0.5]], "relaxed_in": "r²SCAN", "starting_structure": "a calculated one from the Alexandria database"}, "values": {"sites": {"Ir": {"isomer_shift_mm_per_s": 1.81, "quadrupole_splitting_mm_per_s": null}}}, "ground_state": {"method": "r²SCAN", "program": "dft", "energy_above_hull_meV_per_atom": 1, "magnetic_order": "none"}, "notes_on_the_results": {"notes": ["At Ir the quadrupole splitting comes out as 0.09 mm/s in size. That isn't given as a value, since a coarser mesh of k-points changes it by 0.10 mm/s."]}, "run_times": {"this_property": ["r²SCAN single point with electric field gradients, 2 runs (12 atoms, 800 eV cutoff): 34 s (420 k-points) and 65 s (900 k-points) on 16 vCPUs (AMD EPYC)."]}}